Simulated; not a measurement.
{"film": "amorphous In–Ga–Zn oxide (In:Ga:Zn = 5:1:3)", "defect": "one added Cl", "series": "Added Cl atoms in amorphous In–Ga–Zn oxide (In:Ga:Zn = 5:1:3), from site to site", "method": "Plane-wave PAW DFT in our DFT code, at the one k-point (¼, ¼, ¼) and at the film's own fixed lattice. r²SCAN found the structures, with the middle of a smooth cutoff at 330 eV in the searches and then at 540 eV. HSE06, DD-PBE0 and HISS are single points at those structures, at 510 eV. DD-PBE0 has 1/ε∞ = 0.255 of exact exchange, by the film's calculated ε∞, and HISS is a double range-separated hybrid. An even number of electrons was relaxed without spin, and then tested for a lower magnetic state in r²SCAN, but not in the hybrids. \"HSE06, relaxed\" is no single point, but has each structure converged again in HSE06. At each charge DFT relaxed starting structures about the site. Where a first round of those gave a form of the wanted sort, with an even number of electrons, a learned potential proposed more. The lowest form of that sort was taken, which needn't be the lowest in the cell. Where hops were searched, it then settled, step by step, into any lower minimum that it reaches with its charge kept, either over less than 0.2 eV or, if that minimum is no hop away, by a way no higher than its lowest hop. The film wasn't annealed about it. Only the ion Cl⁻ was searched, between the film's atoms or in the place of an O that it pushes out. The first starts lay within about 3.5 Å of the chosen O, and were followed wherever they relaxed to. A formation energy has the Fermi level at the same method's conduction edge, counts Cl from ½Cl₂ at rest, and has Kumagai and Oba's correction for a charge's images. The edges are from a 2×2×2 mesh through Γ. Electrons that spread over more than a quarter of the atoms are the band's, and give no value. Atoms' charges and spins, lengths and harmonic wavenumbers are r²SCAN's, the last with all but the defect's own atoms held. A free energy adds the ideal gases, those atoms' modes and an O₂'s spin states, less the chosen O's three modes for each O of the film that those atoms include or replace, and no other change in the film's vibrations or edges. To see whether the glass itself had relaxed, each of r²SCAN's forms was undone and relaxed, which can miss a gain. A form one hop away wasn't, and may include one. It's the end of a hop that was recorded, and others may end lower. In, Ga and Zn count as bonded to O, F or N within 2.65, 2.35 and 2.5 Å, and to Cl within 0.35 more. Two anions are bonded within 2.1 Å, or 2.3 with Cl. A metal's count of O leaves out an added O₂. Its bond to O is broken or made if it passes that length by 0.15 Å on both sides. Coordinates are in Å from the middle of the defect's anions, or from the O that has most of a lone hole, as are a form's distances to the chosen site and to other forms. The film's change leaves out any atom that is added or taken out, with its bonds.", "film's_making": "The film is modelled by 6 cubic, periodic and stoichiometric cells of 168 atoms, with no surface and no hydrogen of their own. A learned potential cooled each from a melt, at 10 K/ps from 1,900 to 700 K, at no pressure. 2 more of this film's cells were dropped for beginning to crystallise. r²SCAN relaxed the cells to zero pressure, though a cube keeps a shear stress of about 1 GPa, and aged them: it put a vacancy (neutral, and +2) or a proton at each O, or a hydride beside each metal atom, relaxed, undid that and relaxed again, and kept any form that was over 0.04 eV lower with no O–O or metal–metal bond. A wider search can still find lower ones. A sputtered or ALD film isn't made so, and its structure may differ.", "known_errors": "At 30 sites of ten such defects in three compositions, r²SCAN's search was repeated with up to twice the starts and other random shakes. Of their 55 forms, 51 kept their energy within 0.05 eV. The other four differed by 0.3 to 0.5 eV (20 to 35% of r²SCAN's mean gap), two each way, so a search can miss a lower form. In cells four times as large, relaxed again in r²SCAN at the lower cutoff and with no new search, 55 formation energies moved by 0.13 eV, and 39 levels by 0.12 (root mean squares; both about 9% of that gap). Those of charged added O, of two holes and of two trapped electrons moved by up to 0.5. At the same structures, 16 r²SCAN levels differed in VASP by 0.04 eV, and 47 formation energies by 0.08 (root mean squares; 3 and 6% of that gap).", "lab_check": "No energy or level of this defect in an amorphous film was compared with a measurement, so those and their trends with composition are unchecked. In crystals, the enthalpies of making ZnCl₂, GaCl₃ and InCl₃ from their metals' oxides and Cl₂, with O₂ given off, were compared with measured ones, at 298 K and with r²SCAN's harmonic modes. HSE06's were 0.06 eV off for each Cl (a root mean square; 25% of these small enthalpies), within our bar of 0.2 eV, r²SCAN's 28%, DD-PBE0's 24% and HISS's 9%. HSE06's changes between metals were off by 12% of the measured changes, within our bar of 50%. None has dispersion, which would lower these open crystals, so errors may cancel there. HSE06's gap of amorphous InGaZnO₄ is 21% under measured ones, and DD-PBE0's and HISS's are 8 to 9% over.", "cell": {"atoms": "In40 Ga8 Zn24 O96", "side_Å": 12.97, "film's_density_g/cm³": 6.31}, "site": "cell 5, site 83, an O that was chosen at random, apart from its cell's others", "cell's_gap_eV": {"r²SCAN": 0.99, "HSE06": 2.06, "DD-PBE0": 2.79, "HISS": 2.96, "HSE06, relaxed": 2.12}, "calculated_static_permittivity_in_the_correction": 14.3, "charges": [{"charge": "−1", "starting_structures": "45", "it_is": "a chloride ion", "its_anions": [{"atom": "Cl", "its_metals_(and_how_many_O_each_has)": "Zn at 2.32 Å (3 O), In at 2.64 Å (4 O), Zn at 2.69 Å (4 O), Zn at 2.76 Å (4 O)", "Bader_charge_e": -0.67}], "from_the_chosen_site_Å": 5.3, "film's_change": {"furthest_move": "Zn by 2.05 Å", "move_over_0.5_Å": "1 Zn and 4 O", "bonds_broken": "4 In–O, 1 Ga–O and 3 Zn–O", "bonds_made": "2 In–O and 2 Zn–O"}, "atoms_within_3.5_Å_xyz": "Cl 0.00 0.00 0.00; Zn 0.91 -1.35 1.66; In -0.68 1.33 2.18; Zn -0.90 2.33 -1.00; Zn -1.81 -0.83 -1.91; O 2.89 0.34 -1.07; Ga 2.31 2.01 -0.49; O -1.99 1.10 -2.13; O -0.42 -2.32 -2.04; O 0.70 0.06 3.05; O -2.62 -1.75 -0.41; O 0.93 2.61 -1.56; O 1.93 2.21 1.32; O -0.79 3.01 0.89; O -2.51 0.46 2.20; O 0.01 -3.01 1.60; O 2.78 -0.98 1.83", "its_own_atoms'_wavenumbers_cm⁻¹": [252, 201, 155], "formation_energy_eV": {"r²SCAN": -1.19, "HSE06": -1.12, "DD-PBE0": -1.47, "HISS": -1.88}, "of_which_the_images'_correction_in_r²SCAN_eV": 0.11, "to_add_for_a_free_energy_eV": {"against": "1 bar of Cl₂", "100 °C": 0.35}}], "notes": ["At charge −1, this is the form into which it settled while its hops were searched, 0.25 eV under the first search's lowest in r²SCAN.", "At charge −1, relaxing in HSE06 led to another structure, with a move of 0.5 Å, so that has no value.", "At charge −1, the film doesn't go back once the defect is undone, but in r²SCAN stays 0.35 eV over where it began."], "note_on_the_runs": "A run of rough relaxations has up to four, with the time of all and the steps of the longest.", "run_times": ["rough r²SCAN relaxations of a search, in our DFT code, 15 runs (168 to 169 atoms): 69 to 1,341 s each on 4 vCPUs (AMD EPYC, Intel Xeon).", "relaxations with a learned potential, and not DFT (169 atoms): 7 s on one shared H100.", "r²SCAN relaxation and single point, in our DFT code, 4 runs (168 to 169 atoms): 246 to 473 s each on 8 vCPUs (AMD EPYC, AMD EPYC 9755).", "single points in HSE06, DD-PBE0, HISS, with the search for lower states, in our DFT code, 2 runs (169 atoms): 42 to 47 s each on one H100.", "HSE06 relaxation and single point, in our DFT code, 2 runs (169 atoms): 23 to 24 s each on one H100.", "r²SCAN force constants by finite differences, in our DFT code, 3 runs (168 to 169 atoms): 342 to 401 s each on 8 vCPUs (AMD EPYC, AMD EPYC 9755, Intel Xeon 6975P-C).", "the molecule Cl₂ in each method, with its modes, in our DFT code (2 atoms): 215 s on 8 vCPUs (AMD EPYC 9755).", "rough r²SCAN relaxations of a search, in our DFT code (168 atoms): 63 s on 8 vCPUs (AMD EPYC).", "single points in HSE06, DD-PBE0, HISS, with the search for lower states, in our DFT code (168 atoms): 54 s on one H200.", "HSE06 relaxation and single point, in our DFT code (168 atoms): 24 s on one H200.", "single points in r²SCAN, HSE06, DD-PBE0, HISS, with the search for lower states, in our DFT code (168 atoms): 136 s on one H200.", "single points in HSE06, with the search for lower states, in our DFT code (168 atoms): 36 s on one H200."]}